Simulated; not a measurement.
{"formula": "Ba2Si", "space_group": "P-62m", "property": "band gap", "method": {"name": "HSE06, without phonons or spin–orbit coupling", "program": "dft", "known_error": "In our tests HSE06 closed several narrow gaps, of up to 0.3 eV, and an optical one of 0.75 eV. A zero can also be false where the real crystal has a lower symmetry."}, "caution": "The crystal's structure or ground state is in some doubt; see the notes after the results.", "structure": {"cell": {"a": 8.743, "c": 5.197}, "sites": [["Ba", "3f", 0.4089, 0, 0], ["Ba", "3g", 0.7378, 0, 0.5], ["Si", "1a", 0, 0, 0], ["Si", "2d", "1/3", "2/3", 0.5]], "relaxed_in": "r²SCAN", "starting_structure": "a calculated one from the Alexandria database"}, "values": {"band_gap_eV": 0.0}, "ground_state": {"method": "r²SCAN", "program": "dft", "energy_above_hull_meV_per_atom": 34, "band_gap_eV": 0.0, "magnetic_order": "none"}, "notes_on_the_results": {"notes": ["The bands touch, cross or nearly do, so any gap is under 0.05 eV.", "The band edges aren't followed once the gap has closed, so how far the bands overlap or have crossed is unknown.", "The remaining notes are on the crystal's structure and ground state.", "The crystal lies 34 meV per atom above another structure of this formula, one from the Materials Project in space group Pnma.", "The ground state's bands, in r²SCAN, touch or overlap only slightly, and that functional can close a real gap."]}, "run_times": {"this_property": ["HSE06 single point with band energies (9 atoms, 54 k-points, bands at 5 k-points): 50 s on 16 vCPUs (Intel Xeon)."]}}